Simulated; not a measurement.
{"formula": "Mg3Pd4Cu", "space_group": "R-3m", "property": "Bader charges", "method": {"name": "r²SCAN, with Bader's analysis of the density", "program": "our DFT code", "known_error": "In our tests on over 100 crystals, our DFT code's and VASP's mean charges of an element differed by 0.01 e in the median, and by about 0.3 e at most, in perchlorates, where our DFT code's match a calculation with all the electrons."}, "notes": ["Sites are numbered by element in the order of the structure's list, and are given only where an element's atoms differ by 0.05 e or more.", "A Bader charge is not an oxidation state: in a salt it's usually smaller, and in an alloy it also counts how the atoms share the space.", "Our own script averages the atoms' charges, and gives any maximum of the density on a bond between two like atoms of a non-metal or metalloid to those atoms.", "Electrons between the atoms, as in an electride, count as an atom's unless the density has a maximum there."], "structure": {"cell": {"a": 4.381, "c": 21.501}, "sites": [["Mg", "3a", 0, 0, 0], ["Mg", "6c", 0, 0, 0.2475], ["Pd", "6c", 0, 0, 0.1257], ["Pd", "6c", 0, 0, 0.3763], ["Cu", "3b", 0, 0, 0.5]], "relaxed_in": "r²SCAN", "starting_structure": "a calculated one from the Alexandria database"}, "values": {"mean_charges_e": {"Mg": 1.59, "Pd": -1.2, "Cu": 0.04}, "charges_of_unlike_sites_e": {"Pd1": -1.04, "Pd2": -1.36}, "mean_basin_volumes_Å3": {"Mg": 5.3, "Pd": 22.6, "Cu": 12.8}}, "ground_state": {"method": "r²SCAN", "program": "our DFT code", "energy_above_hull_meV_per_atom": 5, "magnetic_order": "none"}, "run_times": {"this_property": ["Our DFT code, r²SCAN single point with Bader charges (8 atoms, 864 k-points): 19 s on 4 vCPUs (AMD EPYC)."]}}